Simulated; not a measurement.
{"material": "amorphous SiO₂/largely crystalline HfO₂ with an oxide layer of 75% Ge and 25% Pm", "family": "dipole layers between amorphous silica and largely crystalline hafnia", "design": {"dopant": "Ge", "codopant": "Pm", "share": 25}, "added_cations_1e14_per_cm2": {"Ge": 5.44, "Pm": 1.81}, "method": "Learned potentials made this structure. NEP89 quenched the two films, and PET-MAD relaxed them, and then, with every mass set to 25 u, melted the middle of the stack at 5000 K, held it at 3200 K for 4.5 ps, cooled it to 1400 K in 9 ps and then to 100 K, and relaxed it. r²SCAN in our DFT code at 500 eV (PAW, Γ point, dipole correction) then relaxed it for up to 12 steps, towards 0.12 eV/Å. Atoms tagged 0 stayed where the potentials put them, and those tagged 2 moved as one body. The undoped stacks' and crystalline oxides' values were calculated beforehand in our DFT code, with the same PAW files. A threshold shift is the vacuum step of a blank, which is the same stack with a layer of HfO₂, less this stack's. The learned potential is poor for open 4f shells, so it melted La in place of Pm, and only the DFT relaxation tells the two apart. There Pm is trivalent, with its 4f electrons held in the core, so their levels are left out of the gap.", "check_against_measurements": "This method missed its check: for six elements, differences between mean shifts were 0.32 V off, where 0.25 was allowed and predicting no change gives 0.44. That supports a large change's direction, and not its size. The other quantities are unchecked. No measured shift was compared for Ge. No measured shift was compared for Pm.", "limits": "There is no silicon channel, gate metal or fixed charge, and the layer was put at the interface by hand. The potentials have no explicit long-range electrostatics. PET-MAD's energies favour large dipoles more than r²SCAN's do, so it probably exaggerates differences between layers. The slab's free faces can set its gap. The melt's height is fixed by an assumed volume for each oxide, which the added thickness mostly repeats.", "note": "This is one small glass. Its step scatters from glass to glass by 0.6 to 1.2 V, depending on the layer, so only the mean of many is a prediction. A state's shares are as our DFT code divides it among the atoms, and another division would give other shares.", "caution": "Some of these results are doubtful; see the notes after them.", "zero_of_the_shifts": "The blank only adds HfO₂ to HfO₂, which should shift nothing, yet its vacuum step lies 0.26 ± 0.05 V from that of the stack with no layer, for an unknown cause. So the zero of these shifts is unsure by about that much, and those from the blank were mostly more negative than the measured ones. This layer's mean shift is negative from the blank and positive from the stack with no layer, so the calculation doesn't show which way it moves a threshold.", "threshold_shift_of_all_cells_V": {"mean": -0.128, "standard_error": 0.075, "cells": 126, "mean_from_the_stack_with_no_layer": 0.147}, "r2SCAN": {"vacuum_step_hafnia_less_silica_eV": -0.798, "slab_gap_eV": 3.277, "highest_filled_state_shares": {"O": 0.95, "Si": 0.0, "Hf": 0.05, "Ge": 0.0, "Pm": 0.01}, "lowest_empty_state_shares": {"O": 0.57, "Si": 0.04, "Hf": 0.04, "Ge": 0.33, "Pm": 0.01}, "threshold_shift_V": -0.591, "largest_force_left_eV_per_angstrom": 0.104, "dopants": {"Ge": {"effective_coordination_number": 3.89, "oxygen_bond_angstrom": 1.759, "share_of_its_oxygens_on_Si": 0.4, "share_of_its_oxygens_on_Hf": 0.5}, "Pm": {"effective_coordination_number": 3.98, "oxygen_bond_angstrom": 2.332, "share_of_its_oxygens_on_Si": 0.36, "share_of_its_oxygens_on_Hf": 0.64}}, "Si_O_Si_bridges": 39, "oxygens_on_one_Si": 18, "O_O_bonds": 0}, "structure_from_the_learned_potentials": {"cell_angstrom": [10.5, 10.5, 29.0], "elements": "O O O Si O O Si Si O O O O O O Si O O Si Si O O O Si O O Si Si Si Si O O O Si Si O O O O O O O O O Si O Si O O O O O O Si Si Si O Si O Si O Si O O Si O Si Si O O O O O O O Hf O O O Hf O O O Hf O O O O Hf Hf Hf O Hf Hf Hf O Hf Hf O Hf O Hf Hf O O O Hf Hf O O O O O Hf O O O Hf O O O Hf Hf O Hf O Hf Hf O O O O O O O O O Hf O O O O O O O O Ge O Pm O O O O Ge Ge O Ge Pm O O O O Ge O O Ge O O", "tags": "00101011101100111000011000001111010101111000110011001100011111110000110021212221121112122211212111211121221221111212221222212111111222112222121211111111111111111111111", "positions_angstrom": [[1.993, 1.491, 8.781], [4.124, 2.274, 7.384], [2.536, 4.984, 14.574], [9.264, 4.665, 5.86], [8.829, 9.422, 10.266], [5.684, 2.677, 5.353], [4.498, 9.821, 9.418], [2.404, 2.923, 11.134], [7.868, 1.208, 9.967], [8.797, 4.752, 7.415], [6.578, 8.018, 11.766], [1.05, 5.832, 9.771], [2.145, 7.383, 7.844], [10.11, 0.345, 8.537], [6.371, 4.544, 10.765], [0.693, 8.33, 9.942], [3.33, 3.28, 9.809], [0.971, 0.713, 7.774], [4.201, 2.12, 5.779], [4.209, 0.537, 5.416], [8.827, 8.846, 5.87], [2.999, 1.819, 12.097], [8.626, 0.037, 9.118], [0.707, 1.694, 6.491], [6.186, 9.282, 5.849], [2.077, 8.446, 6.612], [9.853, 7.606, 6.18], [4.667, 9.713, 6.237], [6.448, 1.348, 10.772], [3.163, 9.867, 10.294], [7.501, 4.971, 11.82], [6.704, 4.627, 9.161], [0.854, 7.152, 8.809], [1.165, 5.502, 11.37], [7.365, 2.613, 7.484], [2.322, 4.44, 11.746], [4.688, 10.034, 7.826], [6.488, 0.383, 12.106], [9.302, 7.223, 11.482], [1.177, 9.154, 16.797], [6.099, 2.928, 11.041], [10.065, 7.369, 7.806], [2.804, 2.816, 5.206], [7.881, 3.848, 8.401], [5.34, 0.636, 9.89], [9.728, 8.981, 13.769], [1.689, 9.894, 7.216], [1.978, 3.761, 7.482], [1.546, 6.712, 12.38], [5.266, 5.774, 10.888], [3.549, 8.567, 5.936], [7.71, 10.076, 7.873], [10.441, 10.156, 16.543], [9.987, 8.569, 10.994], [2.926, 2.761, 8.351], [8.186, 3.61, 5.187], [1.425, 3.113, 6.097], [5.138, 8.307, 9.689], [6.75, 9.395, 12.677], [8.203, 9.344, 13.328], [5.235, 7.4, 11.019], [0.115, 9.339, 12.36], [10.223, 4.842, 11.863], [1.499, 3.841, 15.151], [9.304, 6.249, 5.443], [7.235, 2.443, 5.861], [7.643, 9.903, 6.262], [7.726, 0.898, 5.571], [8.98, 3.482, 9.581], [0.814, 2.555, 10.813], [0.268, 4.088, 5.527], [0.856, 7.983, 5.628], [8.293, 4.858, 23.761], [9.094, 8.234, 20.056], [1.749, 3.105, 23.385], [9.545, 3.521, 17.983], [8.291, 1.358, 23.756], [0.278, 10.106, 21.999], [9.664, 8.355, 22.286], [4.194, 1.286, 20.257], [1.936, 1.542, 19.006], [0.276, 3.107, 21.997], [3.03, 8.99, 16.267], [7.689, 1.7, 18.37], [9.491, 4.935, 20.201], [3.001, 10.113, 21.801], [3.89, 10.239, 17.78], [1.75, 10.106, 23.387], [1.75, 6.604, 23.38], [7.001, 6.605, 23.388], [4.173, 8.54, 20.101], [3.289, 3.014, 19.693], [4.416, 8.358, 22.283], [2.861, 10.232, 19.653], [3.044, 8.358, 23.753], [5.232, 8.437, 18.393], [8.182, 6.441, 19.629], [7.093, 3.947, 16.84], [6.997, 3.105, 23.385], [6.698, 9.576, 18.997], [8.538, 3.098, 19.701], [8.95, 4.848, 16.561], [0.601, 1.356, 23.813], [2.362, 2.906, 16.178], [3.044, 4.855, 23.751], [9.664, 1.356, 22.285], [8.522, 10.08, 19.363], [5.853, 8.359, 23.813], [5.526, 3.104, 21.995], [8.92, 4.653, 14.406], [8.945, 2.433, 12.439], [3.328, 0.242, 15.184], [4.189, 1.642, 16.273], [3.002, 6.607, 21.797], [4.507, 2.97, 18.003], [5.528, 6.607, 21.998], [4.411, 1.355, 22.285], [0.603, 4.858, 23.811], [8.65, 2.204, 15.453], [8.252, 10.106, 21.802], [6.999, 10.106, 23.385], [9.662, 4.856, 22.286], [8.294, 8.356, 23.759], [8.555, 6.196, 13.028], [0.603, 8.353, 23.811], [5.516, 4.764, 18.348], [0.925, 2.795, 17.746], [7.083, 4.461, 19.546], [8.861, 6.334, 17.735], [1.449, 8.915, 19.737], [7.179, 6.711, 14.483], [8.25, 6.606, 21.803], [0.278, 6.605, 21.991], [5.852, 4.856, 23.81], [0.644, 2.993, 14.056], [1.813, 4.182, 18.936], [4.415, 4.856, 22.281], [5.85, 1.355, 23.811], [2.997, 3.101, 21.798], [3.043, 1.357, 23.761], [4.307, 4.809, 20.004], [8.248, 3.109, 21.801], [4.706, 3.157, 14.924], [5.53, 10.107, 21.992], [0.341, 1.184, 16.779], [9.367, 2.964, 14.057], [3.923, 7.734, 11.959], [2.061, 6.826, 19.513], [9.804, 7.427, 14.131], [5.592, 9.105, 13.798], [3.302, 7.613, 17.774], [4.708, 5.502, 16.633], [4.245, 4.773, 15.173], [9.76, 3.275, 11.1], [6.252, 6.731, 18.775], [3.039, 6.907, 13.278], [2.711, 10.153, 12.458], [9.225, 9.805, 17.54], [2.703, 8.19, 14.369], [9.437, 1.316, 20.173], [6.094, 1.156, 16.137], [5.769, 7.627, 14.76], [0.462, 4.488, 16.212], [5.222, 8.275, 16.243], [7.352, 2.156, 16.719], [4.598, 6.236, 14.039], [10.14, 10.009, 14.922]]}, "structure_after_r2SCAN": {"cell_angstrom": [10.5, 10.5, 29.0], "elements": "O O O Si O O Si Si O O O O O O Si O O Si Si O O O Si O O Si Si Si Si O O O Si Si O O O O O O O O O Si O Si O O O O O O Si Si Si O Si O Si O Si O O Si O Si Si O O O O O O O Hf O O O Hf O O O Hf O O O O Hf Hf Hf O Hf Hf Hf O Hf Hf O Hf O Hf Hf O O O Hf Hf O O O O O Hf O O O Hf O O O Hf Hf O Hf O Hf Hf O O O O O O O O O Hf O O O O O O O O Ge O Pm O O O O Ge Ge O Ge Pm O O O O Ge O O Ge O O", "tags": "00101011101100111000011000001111010101111000110011001100011111110000110021212221121112122211212111211121221221111212221222212111111222112222121211111111111111111111111", "positions_angstrom": [[1.993, 1.491, 8.781], [4.124, 2.274, 7.384], [2.611, 5.126, 14.418], [9.264, 4.665, 5.86], [8.851, 9.473, 10.275], [5.684, 2.677, 5.353], [4.517, 9.886, 9.426], [2.404, 2.945, 11.129], [7.866, 1.248, 9.927], [8.797, 4.752, 7.415], [6.627, 8.002, 11.75], [1.034, 5.833, 9.745], [2.145, 7.383, 7.844], [10.11, 0.345, 8.537], [6.366, 4.589, 10.734], [0.734, 8.374, 9.887], [3.34, 3.281, 9.805], [0.971, 0.713, 7.774], [4.201, 2.12, 5.779], [4.209, 0.537, 5.416], [8.827, 8.846, 5.87], [2.97, 1.852, 12.118], [8.624, 0.062, 9.11], [0.707, 1.694, 6.491], [6.186, 9.282, 5.849], [2.077, 8.446, 6.612], [9.853, 7.606, 6.18], [4.667, 9.713, 6.237], [6.445, 1.405, 10.723], [3.218, 9.929, 10.347], [7.501, 5.047, 11.765], [6.698, 4.637, 9.132], [0.854, 7.152, 8.809], [1.161, 5.528, 11.345], [7.365, 2.613, 7.484], [2.322, 4.472, 11.719], [4.688, 10.034, 7.826], [6.476, 0.393, 12.017], [9.371, 7.264, 11.408], [1.218, 9.346, 16.68], [6.114, 2.976, 11.04], [10.065, 7.369, 7.806], [2.804, 2.816, 5.206], [7.881, 3.848, 8.401], [5.328, 0.749, 9.812], [9.775, 9.058, 13.696], [1.689, 9.894, 7.216], [1.978, 3.761, 7.482], [1.539, 6.754, 12.325], [5.259, 5.818, 10.836], [3.549, 8.567, 5.936], [7.71, 10.076, 7.873], [10.478, 10.342, 16.411], [10.046, 8.623, 10.948], [2.926, 2.761, 8.351], [8.186, 3.61, 5.187], [1.425, 3.113, 6.097], [5.203, 8.394, 9.699], [6.79, 9.426, 12.604], [8.255, 9.411, 13.225], [5.253, 7.441, 10.998], [0.195, 9.39, 12.301], [10.214, 4.884, 11.825], [1.544, 3.996, 14.993], [9.304, 6.249, 5.443], [7.235, 2.443, 5.861], [7.643, 9.903, 6.262], [7.726, 0.898, 5.571], [8.985, 3.492, 9.56], [0.824, 2.6, 10.761], [0.268, 4.088, 5.527], [0.856, 7.983, 5.628], [8.332, 5.05, 23.574], [9.129, 8.43, 19.88], [1.788, 3.297, 23.198], [9.587, 3.698, 17.801], [8.33, 1.551, 23.57], [0.317, 10.298, 21.813], [9.703, 8.548, 22.1], [4.223, 1.468, 20.068], [1.981, 1.736, 18.833], [0.315, 3.3, 21.811], [3.049, 9.103, 16.14], [7.705, 1.891, 18.23], [9.526, 5.125, 20.011], [3.04, 10.305, 21.615], [3.908, 10.393, 17.606], [1.789, 10.298, 23.2], [1.789, 6.797, 23.194], [7.04, 6.798, 23.202], [4.2, 8.698, 19.92], [3.334, 3.195, 19.514], [4.455, 8.55, 22.097], [2.861, 10.397, 19.488], [3.083, 8.55, 23.566], [5.301, 8.62, 18.243], [8.225, 6.639, 19.452], [7.149, 4.102, 16.668], [7.036, 3.298, 23.199], [6.738, 9.767, 18.853], [8.572, 3.293, 19.527], [8.995, 5.04, 16.41], [0.64, 1.549, 23.626], [2.42, 3.072, 16.018], [3.083, 5.048, 23.565], [9.703, 1.548, 22.099], [8.559, 10.28, 19.224], [5.892, 8.552, 23.627], [5.565, 3.297, 21.809], [8.937, 4.724, 14.286], [8.963, 2.47, 12.385], [3.373, 0.341, 14.994], [4.2, 1.745, 16.127], [3.041, 6.8, 21.611], [4.55, 3.15, 17.827], [5.567, 6.8, 21.812], [4.45, 1.548, 22.099], [0.642, 5.051, 23.624], [8.659, 2.227, 15.32], [8.291, 10.299, 21.616], [7.038, 10.298, 23.199], [9.701, 5.049, 22.099], [8.333, 8.548, 23.572], [8.569, 6.28, 12.944], [0.642, 8.546, 23.625], [5.567, 4.939, 18.181], [0.965, 2.994, 17.582], [7.116, 4.647, 19.383], [8.907, 6.527, 17.572], [1.507, 9.033, 19.571], [7.237, 6.776, 14.461], [8.289, 6.798, 21.616], [0.317, 6.798, 21.805], [5.891, 5.048, 23.624], [0.676, 3.112, 13.943], [1.853, 4.394, 18.768], [4.454, 5.048, 22.095], [5.889, 1.548, 23.625], [3.036, 3.294, 21.612], [3.082, 1.55, 23.575], [4.33, 5.019, 19.812], [8.287, 3.302, 21.615], [4.766, 3.25, 14.751], [5.569, 10.299, 21.806], [0.401, 1.371, 16.615], [9.4, 3.036, 13.981], [3.926, 7.782, 11.903], [2.242, 6.969, 19.391], [9.826, 7.508, 14.072], [5.631, 9.154, 13.716], [3.354, 7.721, 17.609], [4.806, 5.656, 16.44], [4.341, 4.868, 15.01], [9.779, 3.311, 11.063], [6.299, 6.91, 18.602], [3.041, 6.933, 13.213], [2.773, 10.201, 12.497], [9.248, 10.016, 17.392], [2.722, 8.266, 14.264], [9.503, 1.516, 19.989], [6.104, 1.29, 16.022], [5.814, 7.687, 14.693], [0.514, 4.674, 16.035], [5.286, 8.431, 16.137], [7.369, 2.307, 16.57], [4.673, 6.337, 13.913], [10.18, 10.137, 14.799]]}, "notes_on_the_results": {"known_limit": "Where our DFT code holds a lanthanide's 4f shell in the core, it uses pslibrary's PAW files with an added f projector. That projector was set by agreement with VASP, so a repeat in VASP isn't wholly independent. "}, "run_times": ["melt and quench of 2 cells with the learned potential PET-MAD, 64 runs (167 atoms): 2,065 to 4,726 s each on 4 vCPUs (AMD EPYC, Intel Xeon).", "r²SCAN relaxation in our DFT code, 127 runs (167 atoms): 105 to 1,175 s each on 16 vCPUs (AMD EPYC, Intel Xeon).", "HSE06 single point in our DFT code, 4 runs (167 atoms): 451 to 855 s each on 16 vCPUs (AMD EPYC)."]}